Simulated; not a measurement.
{"formula": "Ba2Pt3CuSn4", "space_group": "P-4m2", "property": "Bader charges", "method": {"name": "r²SCAN, with Bader's analysis of the density", "program": "our DFT code", "known_error": "In our tests on over 100 crystals, our DFT code's and VASP's mean charges of an element differed by 0.01 e in the median, and by about 0.3 e at most, in perchlorates, where our DFT code's match a calculation with all the electrons."}, "notes": ["Sites are numbered by element in the order of the structure's list, and are given only where an element's atoms differ by 0.05 e or more.", "A Bader charge is not an oxidation state: in a salt it's usually smaller, and in an alloy it also counts how the atoms share the space.", "Our own script averages the atoms' charges, and gives any maximum of the density on a bond between two like atoms of a non-metal or metalloid to those atoms.", "Electrons between the atoms, as in an electride, count as an atom's unless the density has a maximum there.", "The values leave out spin–orbit coupling."], "structure": {"cell": {"a": 4.763, "c": 10.625}, "sites": [["Ba", "2g", 0, 0.5, 0.2445], ["Pt", "1a", 0, 0, 0], ["Pt", "2g", 0, 0.5, 0.6245], ["Cu", "1b", 0.5, 0.5, 0], ["Sn", "1c", 0.5, 0.5, 0.5], ["Sn", "1d", 0, 0, 0.5], ["Sn", "2g", 0, 0.5, 0.8808]], "relaxed_in": "r²SCAN", "starting_structure": "a calculated one from the Alexandria database"}, "values": {"mean_charges_e": {"Ba": 1.29, "Pt": -1.27, "Cu": -0.24, "Sn": 0.37}, "charges_of_unlike_sites_e": {"Pt1": -1.13, "Pt2": -1.35, "Sn1": 0.51, "Sn2": 0.5, "Sn3": 0.24}, "mean_basin_volumes_Å3": {"Ba": 25.6, "Pt": 27.4, "Cu": 18.0, "Sn": 22.4}}, "ground_state": {"method": "r²SCAN", "program": "our DFT code", "energy_above_hull_meV_per_atom": 19, "magnetic_order": "none"}, "run_times": {"this_property": ["Our DFT code, r²SCAN single point with Bader charges (10 atoms, 384 k-points): 53 s on 4 vCPUs (AMD EPYC)."]}}